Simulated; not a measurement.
{"material": "amorphous SiO₂/largely crystalline HfO₂ with an oxide layer of 75% Mo and 25% Ge", "family": "dipole layers between amorphous silica and largely crystalline hafnia", "design": {"dopant": "Ge", "codopant": "Mo", "share": 75}, "added_cations_1e14_per_cm2": {"Ge": 1.81, "Mo": 5.44}, "method": "Learned potentials made this structure. NEP89 quenched the two films, and PET-MAD relaxed them, and then, with every mass set to 25 u, melted the middle of the stack at 5000 K, held it at 3200 K for 4.5 ps, cooled it to 1400 K in 9 ps and then to 100 K, and relaxed it. r²SCAN in our DFT code at 500 eV (PAW, Γ point, dipole correction) then relaxed it for up to 12 steps, towards 0.12 eV/Å. Atoms tagged 0 stayed where the potentials put them, and those tagged 2 moved as one body. The undoped stacks' and crystalline oxides' values were calculated beforehand in our DFT code, with the same PAW files. A threshold shift is the vacuum step of a blank, which is the same stack with a layer of HfO₂, less this stack's.", "check_against_measurements": {"summary": "This method missed its check against measured shifts twice. At first, against the stack with no layer, only three of La, Al, Y, Mg and Sc had the right sign, where four were asked. The blank was brought in after that, and Ti, Ta, Sr and three lanthanides were tried, the last with Y standing in for them in the melt. Differences between layers were then 0.32 V off (root mean square), where 0.25 was allowed and predicting no change gives 0.44. Against the blank, ten of the 11 shifts were too negative, and two of the three measured as positive weren't reproduced. The most negative shift was about twice the largest reported for it, and for the four new elements with negative measured shifts, differences were no better than predicting none. So the check supports a large change's direction, and not its size. Most measured doses are unknown, and two values are inferred from abstracts. The other elements, and the gap, thickness and energy, are unchecked.", "properties": {"threshold shift": {"bar": "missed, with differences between layers 0.32 V off, where 0.25 was allowed and predicting no change gives 0.44, and two of three measured positive shifts not reproduced", "least_change_taken_as_resolved": "0.75 V"}}}, "limits": "There is no silicon channel, gate metal or fixed charge, and the layer was put at the interface by hand. The potentials have no explicit long-range electrostatics. PET-MAD's energies favour large dipoles more than r²SCAN's do, so it probably exaggerates differences between layers. The slab's free faces can set its gap. The melt's height is fixed by an assumed volume for each oxide, which the added thickness mostly repeats.", "zero_of_the_shifts": "The blank only adds HfO₂ to HfO₂, which should shift nothing, yet its vacuum step lies 0.26 ± 0.05 V from that of the stack with no layer, for an unknown cause. So the zero of these shifts is unsure by about that much, and those from the blank were mostly more negative than the measured ones. This layer's mean shift is negative from the blank and positive from the stack with no layer, so the calculation doesn't show which way it moves a threshold.", "cells": 123, "threshold_shift_V": {"mean": -0.179, "standard_error": 0.084}, "added_thickness_angstrom": {"mean": 4.104, "standard_error": 0.027}, "slab_gap_r2SCAN_plus_HSE06_opening_eV": {"mean": 3.068, "standard_error": 0.071}, "energy_per_cation_from_crystalline_oxide_eV": {"mean": -0.004, "standard_error": 0.037}, "single_cells_shifts_V": [-0.68, -0.21, -1.36, -0.78, 1.1, -0.81, -1.34, -0.32, -0.28, 0.3, 0.61, -0.45, -0.59, 0.58, 0.21, -0.71, -0.83, 1.55, 2.62, -1.72, -0.31, -0.96, -1.17, -0.6, 0.24, -2.81, -0.42, 1.44, 1.25, -0.71, -1.29, 0.55, -0.3, -0.99, -0.02, -0.14, -0.65, -0.24, -0.54, 1.5, 0.55, -0.77, 0.8, 1.36, -0.03, -0.36, 2.22, 1.52, 0.11, -0.14, -0.66, 0.7, 0.53, 0.55, -0.59, -1.59, -1.49, 0.12, 0.03, 0.33, -1.57, 2.19, -1.31, -1.32, -0.2, -0.77, -0.52, 0.32, -0.19, 0.97, -0.71, 1.12, 0.1, -1.2, -1.44, -1.21, -0.63, -0.46, 0.87, 0.1, -1.1, -1.05, -0.64, -1.07, 0.3, -0.9, -0.1, -0.83, 0.23, 0.68, 0.09, -1.04, 0.08, -0.78, -1.17, -1.09, -0.16, -0.85, 0.26, 1.44, -0.96, 0.5, -0.62, 1.12, -0.69, -0.49, 0.1, 0.26, -1.2, 0.55, -0.74, -0.72, -0.67, -0.71, -0.61, 1.09, 0.42, 1.66, -1.29, -0.9, 0.62, 1.17, -0.29], "report": "Means over 123 cells, each ± its standard error. Learned potentials melted, quenched and relaxed them, and r²SCAN relaxed their middles further.\nLeft out: 5 because the gap was under 0.2 eV.\nThreshold shift from the blank: −0.18 ± 0.08 V. Single cells scatter by 0.93 V, with quartiles of −0.80, −0.31 and +0.37 V.\nThat is a dipole of −0.07 ± 0.03 D for each added cation, counted positive where the hafnia's side is positive.\nFrom the stack with no layer, the shift would be +0.09 ± 0.09 V. The check against measurements didn't settle which zero is better. The two zeros give opposite signs here.\nFormal ionic charges on the same atoms, with no electronic screening, would give +1.31 ± 0.56 V from the blank.\nIn 3 of the cells, HSE06 at fixed atoms moves the shift by −0.03 ± 0.02 V. That isn't included.\nNo measured shift was compared for Ge.\nNo measured shift was compared for Mo.\nGe: effective coordination number 4.2, with Ge–O bonds of 1.77 Å. Of its oxygens, 25% also bind Si and 48% Hf. Its depths have a standard deviation of 2.7 Å.\nMo: effective coordination number 4.0, with Mo–O bonds of 1.79 Å. Of its oxygens, 14% also bind Si and 48% Hf. Its depths have a standard deviation of 1.9 Å.\nAgainst the stack with no layer, Si–O–Si bridges change by +0.8 ± 0.2 a cell, and oxygens on just one Si by −1.6 ± 0.3. Against the blank, whose HfO₂ itself opens about two bridges, they change by +2.9 ± 0.2 and −5.7 ± 0.3.\nCells with an O–O bond: 3.\nThickness added to the stack with no layer: +4.10 ± 0.03 Å. The melt was held 3.78 Å taller, by an assumed 52.1 Å³ for each added cation with its oxygen, so this thickness mostly repeats an input.\nGap of the whole slab: 3.07 ± 0.07 eV, against 5.09 in the blank. It is r²SCAN's mean of 2.01 eV, plus the 1.05 eV that HSE06 adds in 3 of the cells.\nIn r²SCAN the highest filled state lies 94% on O, with 40% in the two unmelted outer layers. In r²SCAN the lowest empty state lies 59% on Mo, 38% on O, with 0% in the two unmelted outer layers. A state's shares are as our DFT code divides it among the atoms, and another division would give other shares.\nEnergy to take in a cation from GeO₂ (space group 136, relaxed in r²SCAN in VASP) and MoO₃ (space group 52, relaxed in r²SCAN in VASP): −0.00 ± 0.04 eV. It includes what the fast quench leaves in the glass.\nr²SCAN's root mean square force on the melted atoms was 0.22 eV/Å before it relaxed them. The largest force left in a cell has a median of 0.10 eV/Å, and is at most 2.22.", "run_times": ["melt and quench of 2 cells with the learned potential PET-MAD, 64 runs (174 atoms): 3,781 to 7,024 s each on 4 vCPUs (AMD EPYC, Intel Xeon).", "r²SCAN relaxation in our DFT code, 128 runs (174 atoms): 132 to 1,080 s each on 16 vCPUs (AMD EPYC, Intel Xeon).", "HSE06 single point in our DFT code, 3 runs (174 atoms): 662 to 1,084 s each on 16 vCPUs (AMD EPYC, Intel Xeon)."]}